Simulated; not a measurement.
{"formula": "Li2PdF6", "space_group": "P4_2/mnm", "property": "effective masses", "method": {"name": "r²SCAN without spin–orbit coupling or phonons, as the bare bands' conductivity masses, averaged over each edge's carriers at 300 K", "program": "The DFT code and BoltzTraP2 26.3.1"}, "notes": ["A carrier's mass is the harmonic mean over directions.", "The distance to the next band is the least at one k-point, among the states within 0.1 eV of the edge.", "Values are capped at 50 mₑ. A heavier mass is only rough, and the interpolation's noise can make it far too light.", "The remaining notes are on the crystal's structure and ground state.", "In our tests on compounds of Rh, Ir, Pd, Pt or Au with oxygen or a halogen, the gap in r²SCAN was typically 30 to 50% narrower than HSE06's, which may itself be too wide."], "caution": "Some of these results are doubtful; see the notes after them.", "structure": {"cell": {"a": 4.614, "c": 9.011}, "sites": [["Li", "4e", 0, 0, 0.3363], ["Pd", "2a", 0, 0, 0], ["F", "4f", 0.2939, 0.2939, 0], ["F", "8j", 0.3064, 0.3064, 0.3397]], "relaxed_in": "r²SCAN", "starting_structure": "a calculated one from the Materials Project"}, "values": {"electron_mass_mₑ": 2.8, "electron_masses_by_direction_mₑ": {"in the ab plane": 1.8, "along c": "over 50"}, "electron_density_of_states_mass_mₑ": 17, "effective_density_of_conduction_states_at_300_K_per_cm3": 1.7e+21, "conduction_bottom_at": "M", "distance_to_the_next_conduction_band_eV": 0.0, "hole_mass_mₑ": 7.5, "hole_masses_by_direction_mₑ": {"in the ab plane": 5.1, "along c": "over 50"}, "hole_density_of_states_mass_mₑ": 13, "effective_density_of_valence_states_at_300_K_per_cm3": 1.2e+21, "valence_top_at": "M", "distance_to_the_next_valence_band_eV": 0.0}, "ground_state": {"method": "r²SCAN", "program": "dft", "energy_above_hull_meV_per_atom": 0, "magnetic_order": "none"}, "notes_on_the_results": {"notes": ["Electrons, whose edge lies at M: 1.84 mₑ in the ab plane and over 250 along c, with a harmonic mean of 2.75. Their density-of-states mass, with all bands and valleys, is 16.7 mₑ. Two bands meet at the edge.", "Holes, whose edge lies at M: 5.08 mₑ in the ab plane and 150 along c, with a harmonic mean of 7.49. Their density-of-states mass, with all bands and valleys, is 13.3 mₑ. Two bands meet at the edge.", "The gap of these bands, 2.49 eV, is well under HSE06's with spin–orbit coupling, 4.27, so their edges may be other states than the real ones, or have other shapes."], "on_the_method": {"known_error": "We have no test on bands as narrow as its holes', whose masses depend strongly on the functional, and whose real carriers often hop as small polarons."}}, "run_times": {"this_property": ["r²SCAN single point with band energies, 2 runs (18 atoms, 75 k-points): 7 s (bands at 2 k-points) and 11 s (bands at 40 k-points) on 4 vCPUs (AMD EPYC).", "r²SCAN single point with band energies, 5 runs (18 atoms, 75 k-points): from 8 s (bands at 320 k-points) to 11 s (bands at 247 k-points) on 16 vCPUs (AMD EPYC), summing to 48 s.", "BoltzTraP2, band interpolation and Boltzmann transport (18 atoms, 10 bands, 668 irreducible k-points): 23 s on 4 vCPUs (AMD EPYC).", "Together these used 16 vCPU-minutes."]}}